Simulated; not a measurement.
{"series": "OH* → H* + O* on Ir(211)", "what_changes": "the layer that covers the face", "about": "These values are gathered from the members' own records, and the series may have further members that aren't given here. A pair of members is compared in the methods that have both. The methods disagree on it if two put it in opposite orders, each by more than any stated margin, and it's otherwise too close to tell if one is within that margin. Signs are counted likewise. A percentage is null where the mean size is within the margin. Agreement between methods doesn't show that they're right.", "quantities": [{"quantity": "the top above the reactants, in eV", "methods_and_checks": ["Plane-wave PAW DFT. rev-vdW-DF2 made the structures and vibrations, from starts that learned potentials proposed, and r²SCAN+rVV10, optB88-vdW and RPBE are single points on those structures. optB88-vdW is close kin to rev-vdW-DF2, so their agreement shows little. RPBE has no dispersion, so it binds large fragments too weakly, to the slab and to each other. A star marks what is adsorbed. Energies are electronic, with no zero-point energy unless they say so. PET-MAD ran with D3 dispersion. A covered cell keeps its whole layer, and no barrier to getting through that is counted. Against 15 barriers of small molecules on Ru, Rh, Ir and NiAl, derived from measurements (three are those of functionals that match molecular beams, one of them RPBE), the mean absolute error was 0.41 eV (46% of the mean size) in rev-vdW-DF2, 0.50 (55%) in r²SCAN+rVV10, 0.35 (39%) in optB88-vdW and 0.16 (18%) in RPBE. On average rev-vdW-DF2 put the 7 from the gas 0.56 eV (77%) too low, the 5 splittings on the surface 0.29 eV (31%) too low and the 3 recombinations 0.28 eV (22%) too high. In rev-vdW-DF2, 29 differences between them of over 0.2 eV (0.87 on average) were 58% off, and 86% had the right sign. So rev-vdW-DF2 missed our pass mark (0.2 eV and 25%, with differences under 50% off and 85% right in sign). RPBE met it. Trends between faces are barely tested. No measured case had a halogen, a precursor or a large ligand, or was on Mo or a silicide. That check is of clean faces. Among spectators only two values were checked, water's binding among O on Ru and CO's barrier to burning among O on Rh (with 0.44 of a layer, against the measured 0.5), and the mean absolute error was 0.18 eV (20% of the mean size) in rev-vdW-DF2, 0.33 (37%) in r²SCAN+rVV10, 0.18 (21%) in optB88-vdW and 0.27 (30%) in RPBE. These are too few for a pass."], "members": [{"member": "none", "rev-vdW-DF2": 0.95, "r²SCAN+rVV10": 0.99, "optB88-vdW": 1.01, "RPBE": 1.06}, {"member": "O*, 10 in the cell, or 9.1 a nm²", "note": "Its own record lists doubts. ", "rev-vdW-DF2": 1.28, "r²SCAN+rVV10": 1.41, "optB88-vdW": 1.35, "RPBE": 1.39}], "agreement": {"margin": 0.05, "all methods but RPBE": {"on_each_member's_sign": {"agree": 2, "disagree": 0}, "on_each_pair's_order": {"agree": 1, "disagree": 0}}, "all methods": {"on_each_member's_sign": {"agree": 2, "disagree": 0}, "on_each_pair's_order": {"agree": 1, "disagree": 0}}, "r²SCAN+rVV10 against rev-vdW-DF2": {"on_each_member's_sign": {"agree": 2, "disagree": 0}, "on_each_pair's_order": {"agree": 1, "disagree": 0}, "mean_difference": 0.085, "mean_absolute_difference_as_percent_of_the_mean_size": 7.6, "mean_absolute_difference_in_changes_between_members_as_percent_of_their_mean_size": 27.3}, "optB88-vdW against rev-vdW-DF2": {"on_each_member's_sign": {"agree": 2, "disagree": 0}, "on_each_pair's_order": {"agree": 1, "disagree": 0}, "mean_difference": 0.065, "mean_absolute_difference_as_percent_of_the_mean_size": 5.8, "mean_absolute_difference_in_changes_between_members_as_percent_of_their_mean_size": 3.0}, "RPBE against rev-vdW-DF2": {"on_each_member's_sign": {"agree": 2, "disagree": 0}, "on_each_pair's_order": {"agree": 1, "disagree": 0}, "mean_difference": 0.11, "mean_absolute_difference_as_percent_of_the_mean_size": 9.9, "mean_absolute_difference_in_changes_between_members_as_percent_of_their_mean_size": 0.0}}}]}